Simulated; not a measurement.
{"formula": "BaY2Mg3", "space_group": "P4/mmm", "property": "orbital make-up of the electronic states", "method": {"name": "r²SCAN, with Löwdin's projections of the states", "program": "our DFT code", "known_error": "In our tests on 61 crystals, our DFT code and VASP agreed within 0.05 eV on a centre and 1 point on a share nine times in ten, but another choice of orbitals often changes a share by 10 to 60% of itself, and typically moves a centre by 0.1 eV, or by 0.3 for an early metal's d and 0.7 for a metal's p."}, "notes": ["Our DFT code projects the states on free atoms' orbitals, made orthogonal by Löwdin's method, and our own script averages over energy, so counts and shares are approximate.", "A shell's centre is the mean energy of the middle 80% of its filled states, over all its element's atoms, and its marks are the means around their 10% and 90% points. Its count includes its share of the bonds, so a formally empty shell has one too.", "Energies are from the Fermi level, and states are counted down to −17 eV. A shell may have gaps between its marks, so its centre is a mean and needn't be a level. Weight in a distant band can pull a mark far out, and the centre too.", "Densities of states are of both spins, and are converged to about 5%, except beside narrow peaks and in dips. Those at the Fermi level are averaged over about 0.1 eV, so beside a steep edge they take in its tail.", "The rest of the states lies in shells that aren't named, such as most elements' outer s, or in no orbital, as between the atoms. Most metals' empty p shells aren't projected on, so their neighbours' counts and shares take in part of that weight.", "The empty d shell of Ba is projected on for the shares, and not for the counts.", "The d shells of Ba and Y are wide enough to take in part of the neighbours' states, so their weight in the filled states and at the Fermi level can be too high.", "These states are calculated without spin–orbit coupling, which would split Ba 5p."], "values": {"filled_shells": {"Ba 5p": {"electrons_per_atom": 6.0, "centre_eV": -14.17, "lower_mark_eV": -14.6, "upper_mark_eV": -13.9}, "Y 4d": {"electrons_per_atom": 2.5, "centre_eV": -1.04, "lower_mark_eV": -2.6, "upper_mark_eV": -0.1}}, "states_at_the_fermi_level_per_eV_per_atom": 1.01, "mean_states_per_eV_per_atom_in_ranges_from_the_fermi_level": {"−1.5 to 0 eV": 0.79, "−0.3 to 0 eV": 0.98, "0 to 0.3 eV": 0.92, "0 to 1.5 eV": 0.84}, "shares_at_the_fermi_level_percent": {"Y 4d": 50, "Ba 5d": 19, "the rest": 31}, "states_at_the_fermi_level_per_eV_per_atom_of_its_element": {"Ba 5d": 1.15, "Y 4d": 1.5}}, "structure": {"cell": {"a": 3.921, "c": 12.354}, "sites": [["Ba", "1a", 0, 0, 0], ["Y", "2g", 0, 0, 0.3522], ["Mg", "1d", 0.5, 0.5, 0.5], ["Mg", "2h", 0.5, 0.5, 0.2068]], "relaxed_in": "r²SCAN", "starting_structure": "a calculated one from the Alexandria database"}, "ground_state": {"method": "r²SCAN", "program": "our DFT code", "energy_above_hull_meV_per_atom": 35, "magnetic_order": "none"}, "notes_on_the_results": {"notes": ["Within 1.5 eV of the Fermi level the density of states, per eV and atom and averaged over about 0.1 eV, is highest (1.44) at the upper end of that range. Within 1.5 eV of the Fermi level it is lowest (0.39) at the lower end of that range."]}, "run_times": {"this_property": ["Our DFT code, r²SCAN single point with density of states, 2 runs (6 atoms, 243 k-points, 1,734-point k-mesh for the density of states): 26 to 27 s each on 4 vCPUs (AMD EPYC).", "Of these, the runs added for the analysis of the shells (methods run: r²SCAN) used 1.8 vCPU-minutes.", "Of these, the runs added for the analysis of the Fermi level (methods run: r²SCAN) used 1.7 vCPU-minutes.", "A calculation may also rest on runs that weren't added for it."]}}